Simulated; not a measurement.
{"formula": "Rb2Mg5As4", "space_group": "Cmcm", "property": "point defect", "of": {"defect": "Se on As's site", "site": ["As", "8f", 0, 0.2726, 0.0964]}, "method": {"name": "HSE06 supercell at one k-point, with the atoms held where r²SCAN+rVV10 left them after a search in PBEsol, and corrected for its size", "program": "VASP 6.6.1, with our DFT code for the band gap and the permittivities, and pydefect 0.10.1 for the correction"}, "notes": ["Charges from +1 to −1 were calculated, in a supercell of 66 atoms whose images lie 12.2 Å apart. There, at one mean-value k-point, away from Γ, VASP relaxed eleven defect structures with PBEsol, and then, with r²SCAN+rVV10, the best at each charge that the defect held. A relaxation stops, often at its first step in the second functional, once it is predicted to gain under 4 meV more in the first or 8 meV in the second, and that gain is counted. One that runs out of steps may have up to 50 meV left. The size correction (after Kumagai and Oba) uses a static permittivity of 11.1 to 12.8 by axis. Of two sites it is on the one that is lowest at a charge of +1, by 0.00 eV in PBEsol. Its other charges were started only there, and on another site its levels may differ.", "Only the nearest neighbours are listed, so longer bonds may be left out.", "A shallow level's depth isn't the hybrid's own, since the model takes its mass and permittivity from the study in r²SCAN.", "The remaining notes are on the crystal's structure and ground state.", "The gap in r²SCAN+rVV10 is typically 20 to 30% too narrow, by our tests."], "caution": "Some of these results are doubtful; see the notes after them.", "values": {"host_band_gap_eV": 2.1, "stable_charges": [1, 0], "transition_levels": [{"charges": "+1/0", "above_valence_band_eV": 2.09, "below_conduction_band_eV": 0.02, "kind": "shallow donor"}]}, "structure": {"cell": {"a": 12.218, "b": 7.332, "c": 12.309}, "sites": [["Rb", "8e", 0.2123, 0, 0], ["Mg", "4c", 0, 0.0061, 0.25], ["Mg", "8f", 0, 0.3588, 0.6093], ["Mg", "8g", 0.1441, 0.3741, 0.25], ["As", "8f", 0, 0.2726, 0.0964], ["As", "8g", 0.1567, 0.7452, 0.25]], "relaxed_in": "r²SCAN+rVV10", "starting_structure": "a guess, made by putting other elements into another crystal's structure, and relaxing or resizing it with learned potentials"}, "ground_state": {"method": "r²SCAN+rVV10", "program": "our DFT code", "energy_above_hull_meV_per_atom": 0, "magnetic_order": "none"}, "notes_on_the_results": {"notes": ["VASP then ran HSE06 on two of the defect's structures and on the perfect cell, with the atoms held. Those are the states that were stable in r²SCAN or might become so, and the hybrid hasn't tested any other charge. The valence-band top is the perfect cell's highest level, moved by r²SCAN's step from its k-point to the true top, and the gap of 2.1 eV is HSE06's by our DFT code.", "As the Fermi level rises through the gap, the defect's charge goes from +1 to 0. (+1/0) is shallow: no deeper state of its electron was found, and a hydrogen-like model with a calculated band mass of 0.16 free-electron masses binds it by roughly 0.016 eV. No negative state was found to be stable in the gap.", "Counting from the valence-band top, the study from r²SCAN+rVV10's energies, in the same gap, has (+1/0) shallow, about 0.016 eV from the conduction-band bottom by a hydrogen-like model.", "At a charge of +1, it has 5 Mg at 2.68 to 2.85 Å and 2 Rb at 3.56 Å, where As had 5 Mg at 2.61 to 2.72 Å and 2 Rb at 3.48 Å.", "At a charge of −1 the extra electrons spread widely from each of the search's usual starting structures that settled in PBEsol, whose conduction band lies too low. So four distorted starting structures were relaxed again at a k-point where that band lies 0.18 eV higher. The lowest structure that kept those electrons localised wasn't the best at that charge back at the usual k-point. A DX centre isn't ruled out."], "on_the_method": {"known_error": "Twenty donors' levels were 0.13 eV from measured ones on average, but the eight deeper than 0.1 eV were 0.3 off and the worst 1.2."}}, "run_times": {"this_property": ["Our DFT code, r²SCAN single point (22 atoms, 16 k-points): 16 s on 4 vCPUs (Intel Xeon).", "Our DFT code, r²SCAN single point (22 atoms, 81 k-points): 9 s on 16 vCPUs (AMD EPYC).", "Our DFT code, r²SCAN single point with band energies, 2 runs (22 atoms, 16 k-points): 6 s (bands at 17 k-points) and 18 s (bands at 43 k-points) on 16 vCPUs.", "Our DFT code, r²SCAN single point with band energies, 2 runs (22 atoms): 28 s (16 k-points, bands at 8 k-points) and 37 s (32 k-points, bands at 4 k-points) on 4 vCPUs (Intel Xeon).", "Our DFT code, HSE06 single point with band energies (22 atoms, 24 k-points, bands at 1 k-point): 1.9 min on 32 vCPUs (Intel Xeon).", "Our DFT code, r²SCAN DFPT Γ-point phonons, permittivity and Born charges with their ground state (22 atoms, 32 k-points, further k-points of its own for the field's response): 2.5 min on 16 vCPUs (AMD EPYC).", "pydefect, finite-size charge corrections, 13 runs: 2 to 3 s each on 4 vCPUs, summing to 29 s.", "Its runs, timed or not, include those on the perfect crystal, and the semilocal search for the defect's structures."]}}